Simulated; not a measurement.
{"material": "amorphous SiO₂/largely crystalline HfO₂ with an oxide layer of 50% Po and 50% Y, at 3.6×10¹⁴ cations/cm²", "family": "thinner and thicker dipole layers between amorphous silica and largely crystalline hafnia", "design": {"dopant": "Y", "codopant": "Po", "share": 50, "cations": 4}, "added_cations_1e14_per_cm2": {"Po": 1.81, "Y": 1.81}, "method": "Learned potentials made this structure. NEP89 quenched the two films, and PET-MAD relaxed them, and then, with every mass set to 25 u, melted the middle of the stack at 5000 K, held it at 3200 K for 4.5 ps, cooled it to 1400 K in 9 ps and then to 100 K, and relaxed it. r²SCAN at 500 eV (PAW, Γ point, dipole correction) then relaxed it for up to 12 steps, towards 0.12 eV/Å. Atoms tagged 0 stayed where the potentials put them, and those tagged 2 moved as one body. The undoped stacks' and crystalline oxides' values were calculated beforehand in the DFT code, with the same PAW files. A threshold shift is the vacuum step of a blank, which is the same stack with a layer of HfO₂, less this stack's. The blank's layer has as many cations as this one. What HSE06 adds to the blank is taken from a blank with eight. No cell was tested for whether bonds still join the silica to the hafnia.", "check_against_measurements": "At this dose the method failed its check. With La, Al and Y, mean shifts from the blank were 0.165 V off, where predicting no shift gives 0.166, though the three came out in the measured order. From the stack with no layer, which wasn't the check's zero, they were 0.05 V off. The measured values were interpolated or scaled from other doses, and the other elements and quantities are unchecked at this one. No measured shift was compared for Po. Measured with Y alone, in other stacks: −0.14 V for 0.1 nm of its oxide, and −0.22 V for 0.7 nm (Zheng et al., IEEE Transactions on Electron Devices, 2022).", "limits": "There is no silicon channel, gate metal or fixed charge, and the layer was put at the interface by hand. The potentials have no explicit long-range electrostatics. PET-MAD's energies favour large dipoles more than r²SCAN's do, so it probably exaggerates differences between layers. The slab's free faces can set its gap. The melt's height is fixed by an assumed volume for each oxide, which the added thickness mostly repeats.", "note": "This is one small glass. Its step scatters from glass to glass by 0.6 to 1.2 V, depending on the layer, so only the mean of many is a prediction. A state's shares are as the DFT code divides it among the atoms, and another division would give other shares.", "zero_of_the_shifts": "The blank only adds HfO₂ to HfO₂, which should shift nothing, yet its vacuum step lies 0.21 ± 0.05 V from that of the stack with no layer, for an unknown cause. So the zero of these shifts is unsure by about that much, and those from the blank were mostly more negative than the measured ones.", "threshold_shift_of_all_cells_V": {"mean": -0.517, "standard_error": 0.073, "cells": 127, "mean_from_the_stack_with_no_layer": -0.297}, "r2SCAN": {"vacuum_step_hafnia_less_silica_eV": -1.659, "slab_gap_eV": 3.81, "highest_filled_state_shares": {"Si": 0.0, "O": 0.96, "Hf": 0.04, "Po": 0.0, "Y": 0.01}, "lowest_empty_state_shares": {"Si": 0.02, "O": 0.47, "Hf": 0.07, "Po": 0.44, "Y": 0.0}, "threshold_shift_V": 0.478, "largest_force_left_eV_per_angstrom": 0.547, "dopants": {"Po": {"effective_coordination_number": 3.22, "oxygen_bond_angstrom": 2.043, "share_of_its_oxygens_on_Si": 0.43, "share_of_its_oxygens_on_Hf": 0.57}, "Y": {"effective_coordination_number": 4.61, "oxygen_bond_angstrom": 2.224, "share_of_its_oxygens_on_Si": 0.27, "share_of_its_oxygens_on_Hf": 0.91}}, "Si_O_Si_bridges": 40, "oxygens_on_one_Si": 16, "O_O_bonds": 0}, "structure_from_the_learned_potentials": {"cell_angstrom": [10.5, 10.5, 28.0], "elements": "Si Si O O O Si O Si Si O O Si O O Si O O O O O O Si O O Si Si Si Si O O O Si O O O O Si O Si O O O O O Si O O O Si O O Si O Si O O Si O O O Si O Si O O O O O Si O Si O O O O Hf O Hf O Hf O O Hf O Hf Hf O O Hf O O O Hf O Hf O Hf O O O Hf O Hf O Hf Hf O Hf O O O O O O O O O O O O Hf O O O O Hf Hf O O Hf O O O Hf Hf Hf O Hf O O Hf O O O Po O Y O O O O Y Po O O", "tags": "01101100010001111011011010111101100111011111110010010011101000001100010021211111222212222112121221111122111221211121212122121212122221222111221111111111111", "positions_angstrom": [[5.265, 9.789, 6.218], [7.602, 5.725, 9.246], [7.678, 5.027, 17.573], [4.364, 3.748, 6.623], [8.626, 5.158, 10.369], [1.761, 4.611, 12.423], [2.082, 4.79, 7.274], [4.171, 7.804, 8.232], [0.012, 1.104, 6.945], [4.275, 9.929, 11.621], [4.382, 6.175, 7.951], [0.307, 8.926, 5.954], [2.952, 1.602, 7.428], [9.105, 0.334, 10.671], [6.884, 7.41, 11.53], [7.488, 2.227, 9.951], [6.843, 1.598, 14.789], [5.263, 8.869, 7.596], [9.894, 2.851, 10.792], [5.408, 7.701, 12.043], [6.665, 4.502, 8.744], [4.071, 8.328, 11.412], [1.805, 2.937, 9.151], [0.81, 10.486, 6.057], [9.216, 9.263, 10.997], [8.231, 9.89, 6.19], [2.644, 7.196, 13.892], [9.159, 4.314, 17.661], [8.609, 4.338, 14.174], [10.335, 8.945, 12.074], [0.596, 0.721, 8.443], [4.395, 3.576, 12.056], [4.813, 3.993, 13.537], [3.448, 6.298, 5.582], [4.139, 8.991, 5.292], [7.609, 6.449, 12.55], [3.18, 0.632, 11.548], [3.151, 4.506, 11.57], [2.056, 1.378, 8.761], [2.91, 7.756, 12.36], [9.416, 8.297, 9.735], [7.69, 8.867, 11.558], [6.74, 6.857, 10.029], [3.948, 1.986, 12.033], [10.051, 4.4, 10.347], [1.659, 8.238, 14.623], [1.498, 8.148, 5.162], [10.365, 4.466, 8.75], [8.657, 1.853, 11.002], [6.758, 9.815, 5.532], [2.825, 8.132, 7.373], [6.244, 3.188, 9.591], [8.307, 6.558, 8.043], [2.994, 7.885, 5.766], [3.943, 8.02, 9.82], [2.752, 0.625, 9.98], [5.491, 1.511, 15.829], [8.932, 0.849, 6.582], [5.038, 6.67, 17.693], [9.318, 9.075, 5.264], [3.603, 5.219, 6.843], [0.397, 2.699, 6.835], [4.455, 2.186, 7.23], [5.073, 0.924, 6.393], [5.561, 3.707, 10.946], [0.598, 5.081, 11.367], [5.297, 2.321, 8.629], [10.45, 8.149, 7.372], [1.056, 3.74, 7.943], [6.991, 8.34, 17.534], [9.045, 8.014, 8.201], [8.076, 9.159, 7.624], [1.968, 5.595, 22.778], [2.127, 9.854, 19.17], [8.964, 5.595, 22.774], [1.986, 3.05, 17.44], [3.714, 9.235, 17.011], [6.566, 2.961, 18.414], [4.148, 1.404, 14.932], [8.108, 6.258, 14.395], [8.957, 2.785, 22.834], [1.963, 0.344, 22.784], [0.215, 1.636, 22.412], [0.219, 0.383, 20.828], [9.726, 1.397, 19.165], [8.97, 9.474, 21.314], [8.969, 0.346, 22.786], [0.214, 3.109, 21.026], [3.716, 6.884, 22.41], [0.899, 0.294, 15.025], [5.547, 4.556, 19.202], [5.465, 8.034, 22.837], [6.969, 6.543, 18.692], [5.461, 0.344, 22.77], [2.211, 1.682, 14.236], [7.224, 0.377, 20.828], [1.967, 4.222, 21.306], [0.588, 1.48, 17.902], [2.116, 4.129, 19.211], [9.381, 7.674, 14.644], [5.293, 8.234, 16.24], [5.433, 9.373, 19.282], [8.961, 4.22, 21.308], [7.202, 5.631, 20.828], [0.193, 6.984, 18.657], [3.537, 5.617, 18.676], [8.12, 1.98, 12.529], [5.459, 4.224, 21.31], [1.968, 2.787, 22.835], [6.462, 6.448, 15.412], [1.966, 8.037, 22.836], [1.421, 2.914, 15.583], [2.18, 6.96, 18.813], [10.446, 5.248, 17.599], [7.22, 8.355, 21.025], [9.151, 3.171, 16.538], [5.461, 5.592, 22.788], [0.117, 8.325, 17.319], [3.704, 0.375, 20.823], [5.723, 2.97, 16.576], [5.467, 9.466, 21.307], [5.458, 2.785, 22.835], [3.304, 4.568, 16.953], [3.717, 8.351, 21.017], [6.12, 9.123, 14.613], [3.711, 1.635, 22.404], [10.482, 9.178, 14.012], [3.713, 3.099, 21.009], [8.753, 10.38, 14.08], [7.215, 6.884, 22.412], [0.219, 8.355, 21.015], [0.22, 5.632, 20.823], [7.208, 3.105, 21.015], [3.916, 0.121, 18.675], [0.219, 6.888, 22.406], [1.968, 9.473, 21.308], [3.72, 5.628, 20.826], [7.075, 10.194, 18.473], [7.986, 1.476, 18.083], [3.2, 1.548, 17.505], [7.211, 1.638, 22.406], [8.971, 8.034, 22.838], [5.528, 1.522, 19.092], [8.767, 6.996, 19.201], [9.065, 2.457, 14.566], [8.99, 9.97, 19.215], [1.554, 9.759, 16.968], [1.96, 5.727, 13.611], [2.017, 0.402, 12.616], [5.814, 0.247, 16.824], [8.99, 3.532, 19.132], [4.801, 4.994, 15.402], [6.874, 10.483, 13.354], [3.938, 7.031, 14.884], [1.457, 3.147, 13.022]]}, "structure_after_r2SCAN": {"cell_angstrom": [10.5, 10.5, 28.0], "elements": "Si Si O O O Si O Si Si O O Si O O Si O O O O O O Si O O Si Si Si Si O O O Si O O O O Si O Si O O O O O Si O O O Si O O Si O Si O O Si O O O Si O Si O O O O O Si O Si O O O O Hf O Hf O Hf O O Hf O Hf Hf O O Hf O O O Hf O Hf O Hf O O O Hf O Hf O Hf Hf O Hf O O O O O O O O O O O O Hf O O O O Hf Hf O O Hf O O O Hf Hf Hf O Hf O O Hf O O O Po O Y O O O O Y Po O O", "tags": "01101100010001111011011010111101100111011111110010010011101000001100010021211111222212222112121221111122111221211121212122121212122221222111221111111111111", "positions_angstrom": [[5.265, 9.789, 6.218], [7.563, 5.744, 9.228], [6.884, 5.149, 17.786], [4.364, 3.748, 6.623], [8.579, 5.186, 10.356], [1.681, 4.605, 12.35], [2.082, 4.79, 7.274], [4.171, 7.804, 8.232], [0.012, 1.104, 6.945], [4.222, 9.901, 11.651], [4.382, 6.175, 7.951], [0.307, 8.926, 5.954], [2.952, 1.602, 7.428], [9.018, 0.289, 10.569], [6.671, 7.392, 11.455], [7.355, 2.219, 10.124], [6.162, 1.582, 14.654], [5.263, 8.869, 7.596], [9.782, 2.835, 10.802], [5.182, 7.569, 12.012], [6.665, 4.502, 8.744], [3.907, 8.318, 11.395], [1.8, 2.933, 9.158], [0.81, 10.486, 6.057], [8.968, 9.24, 11.0], [8.231, 9.89, 6.19], [2.281, 7.281, 13.789], [8.384, 4.492, 17.71], [8.662, 4.218, 13.96], [9.861, 8.928, 12.292], [0.596, 0.721, 8.443], [4.352, 3.61, 12.013], [4.739, 4.056, 13.497], [3.448, 6.298, 5.582], [4.139, 8.991, 5.292], [7.409, 6.423, 12.461], [3.221, 0.674, 11.492], [3.068, 4.478, 11.518], [2.056, 1.378, 8.761], [2.653, 7.855, 12.296], [9.351, 8.277, 9.768], [7.396, 8.879, 11.437], [6.612, 6.844, 9.947], [4.062, 1.987, 11.912], [9.969, 4.374, 10.327], [1.168, 8.178, 14.503], [1.498, 8.148, 5.162], [10.365, 4.466, 8.75], [8.588, 1.776, 11.077], [6.758, 9.815, 5.532], [2.825, 8.132, 7.373], [6.204, 3.217, 9.612], [8.307, 6.558, 8.043], [2.994, 7.885, 5.766], [3.845, 8.052, 9.797], [2.805, 0.611, 9.933], [4.898, 1.558, 15.693], [8.932, 0.849, 6.582], [4.37, 6.713, 17.661], [9.318, 9.075, 5.264], [3.603, 5.219, 6.843], [0.397, 2.699, 6.835], [4.455, 2.186, 7.23], [5.073, 0.924, 6.393], [5.5, 3.853, 10.91], [0.523, 5.076, 11.327], [5.297, 2.321, 8.629], [10.45, 8.149, 7.372], [1.056, 3.74, 7.943], [6.326, 8.464, 17.496], [9.045, 8.014, 8.201], [8.076, 9.159, 7.624], [1.222, 5.615, 22.702], [1.39, 9.91, 19.084], [8.217, 5.615, 22.698], [1.229, 3.15, 17.309], [3.075, 9.34, 16.952], [5.815, 3.064, 18.311], [3.474, 1.497, 14.926], [7.622, 5.915, 14.311], [8.21, 2.805, 22.758], [1.216, 0.364, 22.708], [-0.532, 1.656, 22.336], [-0.528, 0.403, 20.752], [9.031, 1.489, 19.131], [8.224, 9.494, 21.238], [8.222, 0.366, 22.71], [-0.532, 3.129, 20.95], [2.969, 6.904, 22.334], [0.327, 0.236, 14.866], [4.661, 4.482, 19.152], [4.719, 8.054, 22.761], [6.274, 6.796, 18.743], [4.715, 0.364, 22.694], [1.681, 1.551, 14.091], [6.477, 0.397, 20.752], [1.22, 4.242, 21.23], [-0.245, 1.609, 17.736], [1.386, 4.084, 19.083], [8.91, 7.227, 14.732], [4.663, 8.349, 16.175], [4.709, 9.426, 19.208], [8.215, 4.24, 21.232], [6.455, 5.651, 20.752], [-0.505, 7.182, 18.464], [2.843, 5.626, 18.554], [8.211, 1.668, 12.645], [4.712, 4.244, 21.234], [1.222, 2.807, 22.759], [5.996, 6.294, 15.353], [1.219, 8.057, 22.76], [0.394, 2.895, 15.399], [1.443, 6.944, 18.731], [9.686, 5.391, 17.532], [6.474, 8.375, 20.949], [8.158, 3.473, 16.49], [4.715, 5.612, 22.712], [-0.517, 8.438, 17.009], [2.957, 0.395, 20.747], [5.044, 3.018, 16.469], [4.72, 9.486, 21.231], [4.712, 2.805, 22.759], [2.566, 4.591, 16.796], [2.97, 8.371, 20.941], [5.363, 9.256, 14.554], [2.964, 1.655, 22.328], [9.798, 8.895, 14.238], [2.966, 3.119, 20.933], [8.11, 10.037, 14.488], [6.469, 6.904, 22.336], [-0.528, 8.375, 20.939], [-0.526, 5.652, 20.747], [6.462, 3.125, 20.939], [3.22, 0.211, 18.623], [-0.528, 6.908, 22.33], [1.221, 9.493, 21.232], [2.974, 5.648, 20.75], [6.36, 10.336, 18.441], [7.28, 1.608, 18.11], [2.343, 1.576, 17.415], [6.465, 1.658, 22.33], [8.224, 8.055, 22.762], [4.797, 1.579, 19.004], [8.12, 7.156, 19.144], [8.928, 2.479, 14.834], [8.275, 10.046, 19.141], [0.944, 9.921, 16.898], [1.881, 5.701, 13.556], [1.97, 0.478, 12.471], [5.158, 0.347, 16.77], [8.368, 3.625, 19.114], [4.234, 5.052, 15.298], [6.509, 10.473, 13.415], [3.505, 7.165, 14.868], [1.393, 3.174, 13.019]]}, "run_times": ["melt and quench of 2 cells with the learned potential PET-MAD, 64 runs (155 atoms): 2,011 to 4,575 s each on 4 vCPUs (AMD EPYC, Intel Xeon).", "r²SCAN relaxation, 128 runs (155 atoms): 317 to 1,698 s each on 16 vCPUs (AMD EPYC, Intel Xeon).", "HSE06 single point, 4 runs (155 atoms): 602 to 861 s each on 16 vCPUs (AMD EPYC)."]}